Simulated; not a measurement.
{"formula": "ZrN", "space_group": "Fm-3m", "property": "relaxed structure and ground state", "method": {"name": "r²SCAN0", "program": "dft", "in_general": "The crystal is relaxed with density functional theory in a plane-wave PAW code, using r²SCAN0, a hybrid of r²SCAN with a quarter of exact exchange, with spin. DFT starts from a learned potential's guess (PET-MAD or PET-OMat) where that lies near the starting structure, and from the starting structure too where the guess goes far. A few collinear magnetic orders are tried wherever a moment survives, and the relaxation keeps the starting symmetry unless such an order lowers it. All this is at 0 K, for perfectly ordered crystals, without zero-point energy, spin–orbit coupling, a Hubbard U or long-range dispersion forces. Here r²SCAN relaxes each crystal first and searches its magnetic orders. r²SCAN0 then relaxes it again on a coarser k-mesh, and its energy is corrected to the usual mesh by the change that r²SCAN shows between the two. In HSE06, where we tested it, that leaves an error of about 2 meV per atom in an insulator, and up to 20 in a metal. Where both functionals give a crystal no moments and a gap of over 0.15 eV, and r²SCAN shows that the coarser mesh displaces its structure, that is corrected in the same way."}, "notes": ["r²SCAN0 began from r²SCAN's result, and ran on a coarser k-mesh. Its energy is corrected to the usual mesh by the change that r²SCAN shows between the two, which in a metal leaves it uncertain by 5 to 20 meV per atom."], "structure": {"cell": {"a": 4.563}, "sites": [["Zr", "4a", 0, 0, 0], ["N", "4b", 0.5, 0.5, 0.5]], "relaxed_in": "r²SCAN0", "starting_structure": "a measured one from the Crystallography Open Database", "before_relaxation": {"space_group": "Fm-3m", "cell": {"a": 4.578}, "sites": [["Zr", "4a", 0, 0, 0], ["N", "4b", 0.5, 0.5, 0.5]]}}, "values": {"volume_Å3_per_atom": 11.87, "density_g_per_cm3": 7.36, "formation_energy_eV_per_atom": -1.948, "band_gap_eV": 0.0, "magnetic_order": "none"}, "measured": ["Measured at an unlisted temperature: a = 4.578 Å (Monatshefte für Chemie 106, 1137, 1975; COD 1538058). The relaxed volume is 1.0% smaller."], "notes_on_the_results": {"notes": ["Relaxed ZrN: space group Fm-3m, 2 atoms in the primitive cell, 11.87 Å³ per atom, 7.36 g/cm³", "Neighbours: Zr has 6 N at 2.28 Å and 12 Zr at 3.23 Å [ZrN₆ octahedron]. N has 6 Zr at 2.28 Å.", "Formation energy: −1.948 eV per atom, from ω-Zr (space group P6/mmm; r²SCAN0 puts this form 18 meV per atom lower than hcp Zr) and N₂ molecules.", "Magnetism: no moments. No lower state with moments came from a search in r²SCAN. r²SCAN0 wasn't started with opposed spins, with which it often opens a gap in a salt whose d levels are partly filled. So such a state may lie lower.", "r²SCAN had relaxed the crystal to 12.06 Å³ per atom.", "Band gap (r²SCAN0): none, so it is a metal."]}, "run_times": {"this_calculation": ["r²SCAN single point, 6 runs (2 atoms): from 1 s (13×13×13 k-mesh, light settings) to 3 s (13×13×13 k-mesh, spin-polarised, light settings) on 4 vCPUs (AMD EPYC), summing to 11 s.", "r²SCAN relaxation, 2 runs (2 atoms, 4 steps): 5 s (15×15×15 k-mesh) and 6 s (20×20×20 k-mesh) on 4 vCPUs (AMD EPYC).", "r²SCAN+U single point, 5 runs (2 atoms): from 2 s (7×7×7 k-mesh, spin-polarised) to 5 s (13×13×13 k-mesh, spin-polarised, light settings) on 4 vCPUs, summing to 15 s.", "r²SCAN0 relaxation (2 atoms, 12×12×12 k-mesh, 4 steps): 94 s on 16 vCPUs (Intel Xeon).", "Together these used 28 vCPU-minutes."]}}